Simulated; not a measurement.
{"formula": "RbCeZnS3", "space_group": "Cmcm", "property": "band gap", "method": {"name": "HSE06, without phonons or spin–orbit coupling", "program": "dft", "known_error": "We have no test on such magnets, and in our tests on 44 magnetic insulators of 3d metals HSE06 missed the measured gap by 0.7 eV on average."}, "notes": ["Whether the gap is direct is judged in the zone of the magnetic cell, which is twice as large as the crystal's primitive cell and folds its bands.", "The remaining notes are on the crystal's structure and ground state.", "r²SCAN leaves the 4f electron of trivalent Ce at the Fermi level, which can make an insulator a metal. A partly filled 4f shell has several states in r²SCAN, and a calculation can end in one that is up to 0.1 eV per atom above the lowest.", "r²SCAN+rVV10 can choose the wrong magnetic order, or give one to a crystal that really has none."], "caution": "The crystal's structure or ground state is in some doubt; see the notes after the results.", "structure": {"cell": {"a": 4.12, "b": 14.358, "c": 10.957}, "sites": [["Rb", "4c", 0, 0.259, 0.25], ["Ce", "4a", 0, 0, 0], ["Zn", "4c", 0, 0.5397, 0.25], ["S", "4c", 0, 0.9439, 0.25], ["S", "8f", 0, 0.3755, 0.572]], "relaxed_in": "r²SCAN+rVV10", "starting_structure": "a calculated one from the Open Quantum Materials Database"}, "values": {"band_gap_eV": 3.3, "gap_type": "direct", "least_direct_gap_eV": 3.3}, "ground_state": {"method": "r²SCAN+rVV10", "program": "dft", "energy_above_hull_meV_per_atom": 20, "band_gap_eV": 1.04, "magnetic_order": "antiferromagnetic", "kind_of_order_is_decided_in_this_method": false}, "notes_on_the_results": {"notes": ["The remaining notes are on the crystal's structure and ground state.", "The magnetic order is undecided, since the lowest states are too close to rank with confidence.", "The gap depends on the order: in r²SCAN+rVV10 and on the same k-points, another state, with a net moment of 1.0 μB per formula unit, has a gap that is 0.13 eV narrower."]}, "run_times": {"this_property": ["HSE06 single point with band energies (24 atoms, 12 k-points, bands at 8 k-points, spin-polarised): 9.6 min on 32 vCPUs (AMD EPYC)."]}}